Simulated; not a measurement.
{"formula": "Na3Mn2InS6", "space_group": "P-1", "property": "band gap", "method": {"name": "HSE06, without phonons or spin–orbit coupling", "program": "dft", "known_error": "In our tests on 44 magnetic insulators of 3d metals, HSE06 missed the measured gap, mostly an edge of absorption, by 0.7 eV on average, and was usually too wide."}, "notes": ["HSE06's band edges were sought on its k-mesh, at points where the ground state's bands lie at or near their edges, and where its own levels pointed to a narrower gap. So a place that symmetry doesn't fix is usually taken from those bands, and is only rough.", "HSE06 with spin–orbit coupling isn't set up here for magnets.", "Spin–orbit coupling, which is left out, may change this gap.", "Coordinates of k are in the reciprocal axes of the conventional cell.", "The remaining notes are on the crystal's structure and ground state.", "r²SCAN can choose the wrong magnetic order, or give one to a crystal that really has none."], "caution": "The crystal's structure or ground state is in some doubt; see the notes after the results.", "values": {"band_gap_eV": 1.61, "gap_type": "indirect", "valence_top_at": "near k = (0.33, 0.56, 0.32)", "conduction_bottom_at": "zone-boundary point k = (0, 0.5, 0.5)", "least_direct_gap_eV": 1.7, "least_direct_gap_at": "near k = (0.17, 0.36, 0.3)", "band_gap_with_spin_orbit_eV": null}, "structure": {"cell": {"a": 6.311, "b": 6.321, "c": 6.836, "alpha": 81.3, "beta": 72.72, "gamma": 64.36}, "sites": [["Na", "1a", 0, 0, 0], ["Na", "2i", 0.3359, 0.3279, 0.0069], ["Mn", "2i", 0.1693, 0.6635, 0.4979], ["In", "1f", 0.5, 0, 0.5], ["S", "2i", 0.0717, 0.3611, 0.7016], ["S", "2i", 0.2483, 0.9688, 0.2827], ["S", "2i", 0.3962, 0.673, 0.7166]], "relaxed_in": "r²SCAN", "starting_structure": "a calculated one from the Alexandria database"}, "ground_state": {"method": "r²SCAN", "program": "dft", "energy_above_hull_meV_per_atom": 27, "band_gap_eV": 0.93, "magnetic_order": "antiferromagnetic"}, "notes_on_the_results": {"notes": ["The remaining notes are on the crystal's structure and ground state.", "The crystal's relaxation began in space group C2/m with 12 atoms in the primitive cell, and didn't keep that symmetry.", "Against the structure on which the magnetic orders were first compared, the lowest one's relaxation strains the crystal by up to 4.9% and shifts atoms by up to 0.18 Å."]}, "run_times": {"this_property": ["HSE06 single point with band energies (12 atoms, 36 k-points, bands at 12 k-points, spin-polarised): 86 s on 16 vCPUs (Intel Xeon)."]}}